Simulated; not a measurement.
{"conductor": "WC (WC type)", "boundary": "(0001) twin boundary", "disorientation_deg": 60, "series": ["The resistance of grain boundaries in WC (WC type): twins by 180° about the boundary's normal", "The resistance of the (0001) twin boundary in WC type conductors"], "method": "Landauer transmission at zero bias between two semi-infinite perfect crystals, from plane-wave PAW DFT in our DFT code, in r²SCAN, PBEsol, LAK (the meta-GGA of Lebeda, Aschebrock and Kümmel) and PBEsol+SOC (with spin–orbit coupling), all on one structure. The junction's potential comes from a slab of 49 atoms, with about 25 Å or more of each crystal, k-points that span 57 Å or more, Fermi–Dirac occupations at 300 K and no search for lower electronic states. Each crystal's potential comes from a bulk run of its own. The plane waves fade out smoothly around 390 eV in r²SCAN, 390 eV in PBEsol, 570 eV in LAK and 390 eV in PBEsol+SOC. The conductance per area, G, is averaged over the electrons' energies at 300 K, with the atoms at rest, and is summed over 505 inequivalent k-points in r²SCAN, which the program refined. With G₁ and G₂ the perfect crystals' ballistic conductances, the specific resistance is 1/G − (1/G₁ + 1/G₂)/2, a formula that takes the arriving electrons' directions to be randomised. 1 fΩ m² is 10⁻¹⁵ Ω m². In r²SCAN, PBEsol, LAK and PBEsol+SOC we left out the program's second self-consistent run, at 300 K and on refined k-points.", "structure_found_by": "The clean boundary is flat, ordered and at 0 K. 1,061 trials on interatomic potentials, ranked by the learned potential PET-MAD, proposed its forms, at the crystal's own composition. r²SCAN relaxed the best in a periodic bicrystal, whose boundaries are about 11 Å apart, and this is the lowest that ended soundly, or the simplest that ties with it. It was then set between two perfect crystals at r²SCAN's lattice, which were held at the offset of that bicrystal's grains, and r²SCAN relaxed the 18 Å between them again, in a slab with about 7 Å or more of each.", "tests": "On 15 ordered grain boundaries in 11 conductors, 25 Å of each crystal in the slab changed the resistance by at most 0.5%. Relaxing a region about 10 Å thicker around each of those boundaries changed its resistance by at most 2%. As a second code, SIESTA with TBtrans repeated 200 of our smaller ordered boundaries in PBEsol, on the same structures and by the same formula. Of those, 95 had a guest, and 183 were drawn at random. It gave no result on 2 more. Our DFT code's whole resistance differed from SIESTA's by a median 1.3%, and by at most 20%.", "lab_check": "We found no usable measurement of the resistance of a boundary or fault in such a compound. On elemental metals' clean boundaries this method missed its lab check, as in earlier studies, since real polycrystals resisted up to several times as much.", "doubts": ["Some of these results are doubtful; see the notes after them."], "results": {"r²SCAN": {"specific_resistance_fOhm_m2": 10.9, "conductance_per_fOhm_m2": 0.06528, "perfect_crystal's_ballistic_conductance_per_fOhm_m2": 0.225, "percent_of_channels_reflected": 70.9, "program's_estimate_of_the_k_sum's_error_in_the_conductance_percent": 0.8}, "PBEsol": {"specific_resistance_fOhm_m2": 9.36, "conductance_per_fOhm_m2": 0.07439, "perfect_crystal's_ballistic_conductance_per_fOhm_m2": 0.245, "percent_of_channels_reflected": 69.7, "program's_estimate_of_the_k_sum's_error_in_the_conductance_percent": 0.7}, "LAK": {"specific_resistance_fOhm_m2": 12.7, "conductance_per_fOhm_m2": 0.05584, "perfect_crystal's_ballistic_conductance_per_fOhm_m2": 0.191, "percent_of_channels_reflected": 70.7, "program's_estimate_of_the_k_sum's_error_in_the_conductance_percent": 0.9}, "PBEsol+SOC": {"specific_resistance_fOhm_m2": 16.6, "conductance_per_fOhm_m2": 0.04759, "perfect_crystal's_ballistic_conductance_per_fOhm_m2": 0.227, "percent_of_channels_reflected": 79.1, "program's_estimate_of_the_k_sum's_error_in_the_conductance_percent": 0.8}}, "range_across_methods_as_percent_of_their_mean": 58.5, "resistivity_that_one_such_boundary_across_a_line_every_10_nm_would_add_uOhm_cm": {"r²SCAN": 109, "PBEsol": 93.6, "LAK": 127, "PBEsol+SOC": 166}, "copper_calculated_likewise": {"boundary": "Σ5 (210)[001] symmetric tilt boundary", "specific_resistance_fOhm_m2": {"r²SCAN": 0.142, "PBEsol": 0.14, "LAK": 0.146}, "this_boundary's_over_that": {"r²SCAN": 77, "PBEsol": 67, "LAK": 87}}, "the_boundary": {"about": "In r²SCAN, for the clean boundary in the periodic bicrystal. A bond joins unlike atoms within 2.75 Å. An atom is disturbed if its neighbours lie, as a root mean square, over a tenth of the shortest bond from their places in either grain.", "lattice_constants_A": [2.913, 2.913, 2.836], "energy_J_m2": 0.751, "excess_volume_A3_per_A2": -0.1, "repeat's_area_A2": 7.3, "the_boundary's_plane_is": "no mirror or glide plane", "disturbed_atoms_per_nm2": 40.8, "net_bonds_missing_per_nm2": 0.0, "shortest_distances_A": {"bicrystal": {"C–C": 2.79, "C–W": 2.17, "W–W": 2.82}, "bulk": {"C–C": 2.84, "C–W": 2.2, "W–W": 2.84}}}, "its_electrons": {"method": "r²SCAN", "percent_reflected_at_0.15_eV_below_the_Fermi_level_at_it_and_0.15_eV_above": [68, 71, 68], "least_and_most_Bader_charge_e": {"between_the_crystals": {"C": [-1.59, -1.49], "W": [1.49, 1.53]}, "in_the_lower_crystal": {"W": 1.49, "C": -1.49}}}, "structure": {"repeat_in_the_plane_A": [[2.9127, 0.0, 0.0], [-1.4563, 2.5224, 0.0]], "lower_crystal": {"fills_the_heights_below_A": 2.077, "vectors_A": [[1.4563, -2.5224, 0.0], [1.4563, 2.5224, 0.0], [0.0, 0.0, 2.8357]], "atoms_A": [["W", 0.0, -0.841, 4.204], ["C", 1.456, 0.0, 5.622]]}, "atoms_between_A": [["C", 1.456, 0.0, 2.78], ["W", 1.456, 1.682, 4.204], ["C", 1.456, 0.0, 5.62], ["W", 1.456, 1.682, 7.042], ["C", 1.456, 0.0, 8.448], ["W", 1.456, 1.682, 9.866], ["C", 1.456, 0.0, 11.243], ["W", 0.0, 0.841, 12.62], ["C", 1.456, 0.0, 14.038], ["W", 0.0, 0.841, 15.444], ["C", 1.456, 0.0, 16.867], ["W", 0.0, 0.841, 18.282], ["C", 1.456, 0.0, 19.706]], "upper_crystal": {"fills_the_heights_above_A": 20.409, "vectors_A": [[-1.4563, 2.5224, 0.0], [-1.4563, -2.5224, 0.0], [0.0, 0.0, 2.8357]], "atoms_A": [["W", 2.913, 0.841, 15.447], ["C", 1.456, 0.0, 16.865]]}}, "notes_on_the_results": {"doubts": ["In LAK: a crystal has few channels. ", "In the transmission's longer slab r²SCAN leaves a force of 0.12 eV/Å on a relaxed atom."]}, "run_times": ["r²SCAN relaxation between two leads, in our DFT code (23 atoms): 9 s on 16 vCPUs (Intel Xeon 6975P-C).", "r²SCAN transmission in our DFT code (49 atoms): 123 s on 16 vCPUs (Intel Xeon 6975P-C).", "PBEsol transmission in our DFT code (49 atoms): 140 s on 16 vCPUs (AMD EPYC 9755).", "LAK transmission in our DFT code (49 atoms): 190 s on 16 vCPUs (AMD EPYC 9755).", "PBEsol+SOC transmission in our DFT code (49 atoms): 33 s on one H100."]}